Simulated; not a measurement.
{"formula": "AgPtO2", "space_group": "P2/m", "property": "point defect", "of": {"defect": "F on O's site", "site": ["O", "2n", 0.4119, 0.5, 0.769]}, "method": {"name": "r²SCAN supercell at one k-point, searched from several starting structures in PBEsol, corrected for its size, and set against HSE06's band edges", "program": "VASP 6.6.1, with our DFT code for the band edges and the permittivity, and pydefect 0.10.1 for the correction"}, "notes": ["Only the nearest neighbours are listed, so longer bonds may be left out.", "The remaining notes are on the crystal's structure and ground state.", "r²SCAN puts Cu's and Ag's filled d levels too high, so such a compound's gap is typically 0.8 to 1.5 eV too narrow, and can close."], "caution": "Some of these results are doubtful; see the notes after them.", "values": {"host_band_gap_eV": 1.66, "stable_charges": [1, 0], "transition_levels": [{"charges": "+1/0", "above_valence_band_eV": 1.61, "below_conduction_band_eV": 0.04, "kind": "shallow donor"}], "formation_energy_with_fermi_level_at_valence_band_top_eV": {"+1": 0.95, "0": 2.56}, "formation_energy_with_fermi_level_in_mid_gap_eV": 1.78, "growth_for_these_energies": {"chemical_potentials_from_elements_at_0_K_eV": {"F": -2.54, "O": -0.86}, "in_equilibrium_with": ["the phases into which the crystal would decompose, in its place", "elemental Ag", "solid AgPt₃O₆ from Alexandria", "solid Ag₂F from the Materials Project", "solid PtAg₇ from Alexandria"]}}, "structure": {"cell": {"a": 6.244, "b": 3.091, "c": 6.358, "beta": 117.71}, "sites": [["Ag", "1a", 0, 0, 0], ["Ag", "1c", 0, 0, 0.5], ["Pt", "1d", 0.5, 0, 0], ["Pt", "1h", 0.5, 0.5, 0.5], ["O", "2m", 0.2666, 0, 0.3667], ["O", "2n", 0.4119, 0.5, 0.769]], "relaxed_in": "r²SCAN", "starting_structure": "a calculated one from the Materials Project"}, "ground_state": {"method": "r²SCAN", "program": "our DFT code", "energy_above_hull_meV_per_atom": 23, "magnetic_order": "none"}, "notes_on_the_results": {"notes": ["Charges from +1 to −1 were calculated, in a supercell of 72 atoms whose images lie 10.8 Å apart. There, at one mean-value k-point, away from Γ, VASP relaxed ten defect structures with PBEsol, and then, with r²SCAN, the best at each charge that the defect held. A relaxation stops, often at its first step in the second functional, once it is predicted to gain under 4 meV more in the first or 8 meV in the second, and that gain is counted. One that runs out of steps may have up to 50 meV left. The size correction (after Kumagai and Oba) uses a static permittivity of 12.5 to 16.0 by axis. Of two sites it is on the one that is lowest at a charge of +1, by 0.14 eV in PBEsol. Its other charges were started only there, and on another site its levels may differ.", "Aligned by the mean electrostatic potential, HSE06's valence-band top lies 0.74 eV below r²SCAN's, and its conduction-band bottom 0.33 eV above r²SCAN's, whose gap is 0.59 eV with the supercell's settings. These values leave out spin–orbit coupling, which hardly changes the ground state's gap. Unless it is said below, a deep level stays put while those edges move, so its depth changes by that edge's shift.", "The level (+1/0) is shallow: no deeper state of its electron was found by a search that began in PBEsol, and a hydrogen-like model with a calculated band mass of 0.64 free-electron masses binds it by roughly 0.045 eV.", "At a charge of +1, it has 3 Pt at 2.11 Å, where O had 3 Pt at 2.02 Å.", "By these energies the crystal can't form from O₂ at 1000 K and 1 bar (−1.10 eV for O), so, of the growths that its competing phases allow, the one that needs the least of that gas is taken, whether or not it is the best. These energies put the crystal 23 meV per atom above its competing phases of other formulas, which is within the functional's error, so it is taken as level with them, which narrows the chemical potentials' range or fixes them.", "This method can miss carriers that trap themselves on low-spin Co in its oxides, so it may miss one on Pt here, and a shallow level may in truth be deep. At a charge of −1 the extra electrons spread widely from each of the search's usual starting structures that settled in PBEsol, whose conduction band lies too low. So three distorted starting structures were relaxed again at a k-point where that band lies 0.31 eV higher. None gave a settled structure with those electrons localised in the gap. A DX centre isn't ruled out.", "The remaining notes are on the crystal's structure and ground state.", "Learned potentials relaxed some other structures of this formula and put them higher, and DFT didn't calculate them, so one may still be lower."], "on_the_method": {"known_error": "Twenty donors' levels were 0.15 eV from measured ones on average, but the seven deeper than 0.1 eV were 0.4 off and the worst 1.4; formation energies were 0.5 eV off for Schottky and Frenkel pairs, nearly all in halides, and a like calculation of neutral oxygen vacancies was 0.8 eV off."}}, "run_times": {"this_property": ["Our DFT code, r²SCAN single point (8 atoms, 96 k-points): 9 s on 4 vCPUs (Intel Xeon Platinum 8488C).", "Our DFT code, HSE06 single point with band energies (8 atoms, 150 k-points, bands at 5 k-points): 88 s on 16 vCPUs (AMD EPYC).", "Our DFT code, r²SCAN single point with band energies (8 atoms, 192 k-points, bands at 4 k-points): 9 s on 4 vCPUs (Intel Xeon).", "Our DFT code, r²SCAN DFPT Γ-point phonons, permittivity and Born charges with their ground state (8 atoms, 200 k-points, further k-points of its own for the field's response): 5 s on one H100 GPU.", "pydefect, finite-size charge corrections, 11 runs: 2 to 3 s each on 4 vCPUs, summing to 23 s.", "Its runs, timed or not, include those on the perfect crystal, and any on an element, but not those behind its hull of competing phases."]}}